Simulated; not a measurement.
{"step": "HCl* → Cl* + H*", "face": "TiN(100)", "about": "Part of a network of reactions for the thermal atomic layer deposition of TiN on itself. The slab was cut from the crystal at rev-vdW-DF2's lattice (a = 4.230 Å), and is 6.4 Å thick, with its lowest 50% of atoms held and N and Ti outermost. In rev-vdW-DF2 it had the lowest surface energy of 6 endings with the film's own formula, of 6 low-index faces that aren't polar, each in its smallest cell. In rev-vdW-DF2's tests of this slab with Cl, CO and an adatom, a finer k-mesh than the energies' moved an energy of adsorption by up to 0.03 eV (1.4%), a wider cell (where the site was the same) by 0.010 eV (0.5%), and more held layers by 0.12 eV (6.2%), where the percentages are of those energies' mean size. Its low work function can bring the program's warning of density in the vacuum, but 7.5 Å more vacuum moved the energies of NH₃, NH₂ and Br by under 0.001 eV (0.1% of their binding). Vibrations are taken on a rigid slab, so by the reduced mass the stretch of a bond to one of its N, other than H's, can be a quarter or more too low.", "method": "Plane-wave PAW DFT in our DFT code. rev-vdW-DF2 made the structures and vibrations, from starts that learned potentials proposed, and r²SCAN+rVV10, optB88-vdW and RPBE are single points on those structures. optB88-vdW is close kin to rev-vdW-DF2, so their agreement shows little, and RPBE has no dispersion, so it binds large fragments too weakly. A star marks what is adsorbed. Each fragment is alone in its cell on a clean face, where a film that grows is crowded and rough. Energies are electronic, with no zero-point energy unless they say so. The slab is Ti48N48, with its lowest 48 atoms held, in a cell of 1.07 nm² by 22.5 Å, with a dipole correction. Its k-mesh is 2×2 shifted for structures and 3×3 for energies, which are extrapolated from a Gaussian smearing of 0.2 eV. Each energy had a search for lower electronic states. rev-vdW-DF2's also tested for a magnet, and the other methods have spin only where it found one. Wavenumbers are with the slab held still, so by the reduced mass the stretch of a bond to one of its atoms is too low, by up to about half where that atom is much the lighter. Reactants and products are each at their lowest found, and apart, from runs that aren't among those timed here. Free molecules and solids were relaxed in rev-vdW-DF2 too, in cells and meshes of their own, and each method has one cutoff for them and the slab. Atoms count as bonded within 1.22 times the sum of their covalent radii plus 0.1 Å, and hollows of different stacking aren't told apart.", "search": "The learned potential PET-MAD began 18 scans and 40 guesses with the bonds half made, and refined the lowest, which it also tried at 24 other places. Another learned potential climbed from 32 copies of the lowest tops. DFT tried 1 of the lowest paths, and a lower one may exist. Moves between sites and conformers are taken to be faster than the step. One calculator jumped between all these structures, which is the likely cause of any warning on its trajectory's energy.", "known_errors": ["Against 15 barriers of small molecules on Ru, Rh, Ir and NiAl, derived from measurements (three are those of functionals that match molecular beams, one of them RPBE), the mean absolute error was 0.41 eV (46% of the mean size) in rev-vdW-DF2, 0.50 (55%) in r²SCAN+rVV10, 0.35 (39%) in optB88-vdW and 0.16 (18%) in RPBE. On average rev-vdW-DF2 put the 7 from the gas 0.56 eV (77%) too low, the 5 splittings on the surface 0.29 eV (31%) too low and the 3 recombinations 0.28 eV (22%) too high. In rev-vdW-DF2, 29 differences between them of over 0.2 eV (0.87 on average) were 58% off, and 86% had the right sign. So rev-vdW-DF2 missed our pass mark (0.2 eV and 25%, with differences under 50% off and 85% right in sign). RPBE met it. Trends between faces are barely tested. No measured case had a halogen, a precursor or a large ligand, or was on Mo or a silicide.", "A random 162 steps were searched again on PET-MAD alone, about three times as hard and from another seed. In rev-vdW-DF2 its top was over 0.1 eV lower (about 14% of a typical barrier) in 24, and that much higher in 11. Only 10 of the lower ones were converged saddles that lead to the products, and those were at most 0.5 eV lower.", "As a test of the program alone, VASP made r²SCAN+rVV10 single points on the same structures for 1099 steps of smaller fragments without spin. Its barriers differed from our DFT code's by a mean 0.004 eV (0.6% of their mean size), and by at most 0.03."], "outcome": "On the lowest proposed path DFT found no saddle, and its start relaxed straight to the products. The top is no stationary point: DFT relaxed it with its reacting coordinates held where PET-MAD's path was highest, and with springs on any other bond within the adsorbate that was about to part.", "top_above_the_free_molecule_eV": {"rev-vdW-DF2": -0.28, "r²SCAN+rVV10": -0.34, "optB88-vdW": -0.32, "RPBE": 0.1, "range": "0.44 eV, 169% of their mean size (0.06 eV without RPBE)", "signs": "differ, but only by RPBE's"}, "rates": {"about": "By transition-state theory, at kT/h over the highest in free energy of the top and the two sides, with no tunnelling, diffusion or count of equivalent paths. Where two fragments meet, a constant is per site, and is to be multiplied by both coverages. The adsorbate's atoms vibrate harmonically on a rigid slab, with imaginary modes and those under 50 cm⁻¹ raised to that, which understates the entropy of what is loosely bound.", "°C": [200, 300, 400], "backward": {"rev-vdW-DF2_zero_point_change_to_the_top_eV": 0.02, "rev-vdW-DF2_prefactor_over_the_top_at_300_°C_per_s": "9.4e+13", "log10_rate_constant_per_s": {"rev-vdW-DF2": [1.3, 3.6, 5.2], "r²SCAN+rVV10": [-2.3, 0.6, 2.7], "optB88-vdW": [-0.1, 2.4, 4.2], "RPBE": [0.8, 3.2, 4.9], "range": [3.6, 3.0, 2.5], "range_without_RPBE": [3.6, 3.0, 2.5]}}}, "in_rev-vdW-DF2": {"apart": {"Cl*": "Cl to 1 Ti", "H*": "H to 1 Ti"}, "along_the_path": {"top": {"eV_against_the_top_on_the_structures_mesh": 0.0, "parting_Cl1–H2_Å": 1.29, "bonded": "Cl to 1 Ti"}, "after": {"eV_against_the_top_on_the_structures_mesh": -0.92, "parting_Cl1–H2_Å": 2.24, "bonded": "Cl to 1 Ti; H to 1 N"}}, "at_the_top": {"bonds_to_the_slab_Å": {"Cl1–Ti(s)": [2.85]}, "own_bonds_Å": {"Cl1–H2": 1.29}, "bader_charge_e": -0.03, "bader_charges_e": {"Cl1": -0.3, "H2": 0.27}, "work_function_eV": {"clean": 3.17, "with_it": 3.05}, "d_band_centre_of_the_bonded_atoms_when_clean_eV": 0.79, "largest_move_of_a_slab_atom_Å": 0.04, "wavenumbers_cm-1": "258i 53i 45 90 158 2770", "structure_Å": "Cl1 0.00 0.00 2.73; H2 -0.67 -1.10 2.85; Ti(s) 0.01 -0.04 -0.12"}}, "notes": ["HCl* has no energy, as it relaxed to Cl* + H*.", "No barrier was sought between the gas and its adsorbed state."], "run_times": ["a search for a fragment's poses with the learned potential PET-MAD (98 atoms): 75 s on 16 vCPUs (Intel Xeon).", "a search for a step's saddles with the learned potential PET-MAD (98 atoms): 974 s on 16 vCPUs (AMD EPYC).", "rev-vdW-DF2 search for a saddle and its ends in our DFT code, with the learned potential PET-MAD choosing the steps, 2 runs (98 atoms): 350 to 459 s each on 16 vCPUs (AMD EPYC).", "rev-vdW-DF2 relaxation of a slab in our DFT code (96 atoms): 72 s on 16 vCPUs (Intel Xeon).", "rev-vdW-DF2 single point on a slab in our DFT code, with a search for lower electronic states, 3 runs (96 to 98 atoms): 50 to 621 s each on 16 vCPUs (AMD EPYC, Intel Xeon).", "r²SCAN+rVV10 single point on a slab in our DFT code, with a search for lower electronic states, 2 runs (96 to 98 atoms): 131 to 438 s each on 16 vCPUs (AMD EPYC, Intel Xeon).", "optB88-vdW single point on a slab in our DFT code, with a search for lower electronic states, 2 runs (96 to 98 atoms): 105 to 128 s each on 16 vCPUs (Intel Xeon).", "RPBE single point on a slab in our DFT code, with a search for lower electronic states, 2 runs (96 to 98 atoms): 47 to 140 s each on 16 vCPUs (Intel Xeon).", "searches for saddles and their ends with a learned potential, and not DFT (98 atoms): 29 s on one shared H100.", "rev-vdW-DF2 force constants of an adsorbate by finite differences in our DFT code (98 atoms): 324 s on 16 vCPUs (Intel Xeon)."]}